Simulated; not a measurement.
{"formula": "K2Ag4S3", "space_group": "C2/m", "property": "point defect", "of": {"defect": "interstitial S"}, "method": {"name": "DD-RSH-CAM supercell at one k-point, with the atoms held where r²SCAN left them after a search in PBEsol, and corrected for its size", "program": "VASP 6.6.1, with our DFT code for the band gap and the permittivities, and pydefect 0.10.1 for the correction"}, "notes": ["Charges from 0 to −2 were calculated, in a supercell of 54 atoms whose images lie 10.9 Å apart. There, at one mean-value k-point, away from Γ, VASP relaxed eight defect structures with PBEsol, and then, with r²SCAN, the best at each charge that the defect held. A relaxation stops, often at its first step in the second functional, once it is predicted to gain under 4 meV more in the first or 8 meV in the second, and that gain is counted. One that runs out of steps may have up to 50 meV left. The size correction (after Kumagai and Oba) uses a static permittivity of 8 to 22 by axis, from our DFT code's perturbation theory with r²SCAN. That functional gives this crystal a direct gap of only 0.38 eV, so the permittivity is a rough one, from a coarse k-mesh that avoids the points of high symmetry.", "Only its likeliest places were calculated, so a lower one may have been missed. Only the nearest neighbours are listed, so longer bonds may be left out.", "The remaining notes are on the crystal's structure and ground state.", "r²SCAN puts Cu's and Ag's filled d levels too high, so such a compound's gap is typically 0.6 to 1.1 eV too narrow, and can close."], "caution": "Some of these results are doubtful; see the notes after them.", "structure": {"cell": {"a": 17.573, "b": 4.265, "c": 11.586, "beta": 108.25}, "sites": [["K", "4i", 0.1679, 0, 0.3404], ["K", "4i", 0.3134, 0, 0.1587], ["Ag", "4i", 0.092, 0, 0.0111], ["Ag", "4i", 0.0888, 0, 0.5848], ["Ag", "4i", 0.4777, 0, 0.8677], ["Ag", "4i", 0.4868, 0, 0.6223], ["S", "4i", 0.0332, 0, 0.7753], ["S", "4i", 0.3378, 0, 0.886], ["S", "4i", 0.354, 0, 0.4595]], "relaxed_in": "r²SCAN", "starting_structure": "a measured one from the Crystallography Open Database"}, "values": {"host_band_gap_eV": 1.28, "stable_charges": [0], "further_charges_may_be_stable": true, "transition_levels": []}, "ground_state": {"method": "r²SCAN", "program": "our DFT code", "energy_above_hull_meV_per_atom": 0, "magnetic_order": "none"}, "notes_on_the_results": {"notes": ["Those differ slightly, which adds to the error of any difference between the runs, and can by itself fail a check.", "VASP then ran DD-RSH-CAM on one of the defect's structures and on the perfect cell, with the atoms held. Those are the states that were stable in r²SCAN or might become so, and the hybrid hasn't tested any other charge. The valence-band top is the perfect cell's highest level, moved by r²SCAN's step from its k-point to the true top, and the gap of 1.3 eV is DD-RSH-CAM's by our DFT code. DD-RSH-CAM's share of exact exchange falls from 100% at short range to 15% at long range, which is the inverse of the crystal's electronic permittivity, and is half way between at 0.4 Å.", "The defect is neutral at every Fermi level, with no level found in the gap. No positive state was found to be stable in the gap. No negative state was found to be stable in the gap.", "Counting from the valence-band top, the study from r²SCAN's energies, in HSE06's gap of 0.9 eV, has no level in the gap.", "At a charge of 0, it has 1 S at 2.09 Å.", "No run was made at a positive charge, since the search stops where PBEsol shows no level of the defect's own for more holes, so such a state isn't ruled out."], "on_the_method": {"known_error": "This sort of defect wasn't checked systematically, but donors' levels deeper than 0.1 eV were 0.4 eV from measured ones on average, and anion vacancies' 0.2 eV."}}, "run_times": {"this_property": ["Our DFT code, r²SCAN DFPT permittivity and Born charges with their ground state (18 atoms, 120 k-points, further k-points of its own for the field's response): 4.6 min on 16 vCPUs (Intel Xeon).", "Our DFT code, RPA@r²SCAN dielectric matrix at one q-point with its ground state (18 atoms, 3 k-points, 1,720 empty bands, 150 eV screening cutoff): 27 s on 16 vCPUs (AMD EPYC).", "Our DFT code, DD-RSH-CAM single point (18 atoms, 60 k-points): 2.8 min on 32 vCPUs (Intel Xeon).", "Our DFT code, r²SCAN single point (18 atoms, 36 k-points): 22 s on 4 vCPUs (Intel Xeon).", "Our DFT code, HSE06 single point, 2 runs (18 atoms, 60 k-points): 3.1 to 3.4 min each on 32 vCPUs (Intel Xeon).", "Our DFT code, r²SCAN single point with band energies (18 atoms, 60 k-points, bands at 4 k-points): 51 s on 4 vCPUs (Intel Xeon).", "Our DFT code, r²SCAN DFPT permittivity and Born charges with their ground state (18 atoms, 25 k-points): 9.2 min on 16 vCPUs (Intel Xeon).", "Our DFT code, r²SCAN DFPT Γ-point phonons with their ground state (18 atoms, 25 k-points): 14 min on 16 vCPUs (AMD EPYC).", "pydefect, finite-size charge corrections, 3 runs: 2 to 3 s each on 4 vCPUs (Intel Xeon), summing to 7 s.", "Its runs, timed or not, include those on the perfect crystal, and the semilocal search for the defect's structures."]}}